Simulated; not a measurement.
{"formula": "Sr2CeThP4", "space_group": "P2/m", "property": "effective masses", "method": {"name": "r²SCAN+rVV10 without spin–orbit coupling or phonons, as the bare bands' conductivity masses, averaged over each edge's carriers at 300 K", "program": "The DFT code and BoltzTraP2 26.3.1"}, "notes": ["A carrier's mass is the harmonic mean over directions.", "The distance to the next band is the least at one k-point, among the states within 0.1 eV of the edge.", "A density-of-states mass gives the effective density of states at 300 K, and can lie under the conductivity mass where a band isn't parabolic.", "In reality an actinide's 5f bands are much changed by spin–orbit coupling and by correlation, which are left out, so the figures for any edge that is made of them are only a rough guide.", "Coordinates of k are in the reciprocal axes of the conventional cell.", "The remaining notes are on the crystal's structure and ground state.", "r²SCAN leaves the 4f electron of trivalent Ce at the Fermi level, which can make an insulator a metal. A partly filled 4f shell has several states in r²SCAN, and a calculation can end in one that is up to 0.1 eV per atom above the lowest."], "caution": "Some of these results are doubtful; see the notes after them.", "values": {"electron_mass_mₑ": 18, "electron_masses_by_direction_mₑ": {"along b": 11, "at 4° from [101]": 21, "at 5° from [10−1]": 46}, "electron_density_of_states_mass_mₑ": 11, "effective_density_of_conduction_states_at_300_K_per_cm3": 8.6e+20, "conduction_bottom_at": "zone-boundary point k = (0.5, 0, −0.5)", "distance_to_the_next_conduction_band_eV": 0.01, "hole_mass_mₑ": 0.87, "hole_masses_by_direction_mₑ": {"along b": 0.71, "at 6° from the normal to the bc plane": 0.84, "at 6° from c": 1.2}, "hole_density_of_states_mass_mₑ": 1.3, "effective_density_of_valence_states_at_300_K_per_cm3": 3.9e+19, "valence_top_at": "Γ", "distance_to_the_next_valence_band_eV": 0.0}, "structure": {"cell": {"a": 7.326, "b": 4.232, "c": 7.382, "beta": 109.34}, "sites": [["Sr", "1a", 0, 0, 0], ["Sr", "1e", 0.5, 0.5, 0], ["Ce", "1f", 0, 0.5, 0.5], ["Th", "1g", 0.5, 0, 0.5], ["P", "2m", 0.2366, 0, 0.7203], ["P", "2n", 0.2555, 0.5, 0.2762]], "relaxed_in": "r²SCAN+rVV10", "starting_structure": "a calculated one from the Alexandria database"}, "ground_state": {"method": "r²SCAN+rVV10", "program": "dft", "energy_above_hull_meV_per_atom": 2, "magnetic_order": "none"}, "notes_on_the_results": {"notes": ["HSE06 puts the conduction bottom at zone-boundary point k = (0.5, 0.5, −0.5), so the electrons' masses may differ from these.", "The conduction band may be cerium's 4f, which r²SCAN misplaces.", "The remaining notes are on the crystal's structure and ground state.", "At its size, the gap in r²SCAN+rVV10 is typically 20 to 40% too narrow, by our tests, and can be under half the real one.", "Its Ce comes out tetravalent, with no moment, which is doubtful in a compound without N, O, F or Cl: in our tests Ce was trivalent in all 30 such compounds that had a gap and a measured structure, though most of their formulas ask for that. So the real crystal, if it exists, may have moments on Ce, and then a narrower gap or none, whatever the method's usual error."], "on_the_method": {"known_error": "We have no test on bands as narrow as its electrons', whose masses depend strongly on the functional, and whose real carriers often hop as small polarons."}}, "run_times": {"this_property": ["r²SCAN+rVV10 single point with band energies, 5 runs (8 atoms, 120 k-points): from 8 s to 12 s (both of those: bands at 320 k-points) on 16 vCPUs (AMD EPYC), summing to 49 s.", "r²SCAN+rVV10 single point with band energies (8 atoms, 120 k-points, bands at 1 k-point): 11 s on 4 vCPUs (AMD EPYC).", "BoltzTraP2, band interpolation and Boltzmann transport (8 atoms, 14 bands, 602 irreducible k-points): 9 s on 4 vCPUs (Intel Xeon).", "Together these used 14 vCPU-minutes."]}}